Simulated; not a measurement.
{"series": "Scattering at Al3Lu(111), with roughness on the atoms' scale", "what_changes": "the roughness", "about": "These values are gathered from the members' own records, and the series may have further members that aren't given here. A pair of members is compared in the methods that have both. The methods disagree on it if two put it in opposite orders, each by more than any stated margin, and it's otherwise too close to tell if one is within that margin. Signs are counted likewise. A percentage is null where the mean size is within the margin. Agreement between methods doesn't show that they're right.", "quantities": [{"quantity": "drift_lost", "methods_and_checks": ["Plane-wave PAW DFT in the DFT code gave the probabilities with which the face reflects each Bloch state at the Fermi level of a half-infinite crystal into each other one. Boltzmann's equation then gave what that costs a current along the face, with the crystal's own band velocities and one mean free path for all states. Nothing is fitted. Structures were relaxed in r²SCAN (with rVV10 under a sheet), in cells about 1 nm wide, but for steps and ordered layers. A learned potential first relaxed any defects and roughness, and annealed or melted any cover that was laid at random, which may have ordered. All methods share those structures. Faces and their endings were chosen by their geometry, and not by their energies. drift_lost is 0 for a face that keeps every electron's velocity along it, and 1 for a diffuse one, and it passes 1 where electrons are turned back. One minus it is the specularity that gives a thick film the same resistivity under Fuchs' boundary condition on this crystal's own Fermi surface. That isn't the one that the free-electron formula would fit, nor the share that keeps its wavevector. The added resistivity times the thickness is for one such face on a film that is much thicker than the mean free path, and doesn't depend on that path. Both are means over the current's directions in the face, unless one is named. A point defect's cross-section is the rise in drift_lost over the flat bare face's, times the area for each defect. The atoms are frozen. Left out are roughness on scales beyond the cell, any conduction by surface states or by a covering layer itself, collisions while an electron lingers at the face, and a thin film's own quantised bands. This method missed its lab check. The main method differed from 14 measured rises in resistivity of thin single-crystal films, of 6 elemental metals, by a factor of 1.8 on average (all too low), with a guessed roughness or cover and the other face diffuse. In the one magnet it was over fourfold too low. It differed from 12 measured effects of covering or roughening a face by a factor of 2.0 on average, and on differences between one metal's covers did hardly better than predicting none. Nearly all of those measurements are from one laboratory. No compound has a firm check. Earlier calculations of scattering at faces missed too. For adsorbates in eight small cells, a cutoff of 570 eV, a thicker slab and a denser self-consistent mesh each moved drift_lost by at most 1.5%, four times the summed k-points by at most 3% (but one bare face's by 7%), and a deeper and finer relaxation by at most 6%. Cells 1.5 times as wide moved it by at most 3% for four rough faces and by +13% for an oxidised one, and raised four lone adsorbates' cross-sections by 0 to 23%. A smearing of 0.2 eV can itself change a face's reflections. Quantum wave packets, in tight-binding models fitted to DFT, were run on wide unrelaxed films 4 to 10 nm thick, with a lifetime of 15 fs. Their rise over the bulk's resistivity was the following multiple of this model's for the same finite film: 1.07 to 1.4 for rough Cu(111) and Cu(100), 1.4 to 1.6 for rough Rh(111), 1.6 to 2.4 for rough Mo(100), 0.8 to 0.9 for flat Cu(111), 1.2 to 1.3 for flat Rh(111), and 1.6 to 1.9 for flat Mo(100). On flat Cu(100) they gave a rise of 2 to 4%, where this model gives under 0.5%."], "members": [{"member": "flat and bare", "r²SCAN": 0.641, "PBEsol": 0.623, "LAK": 0.643}, {"member": "half of a further layer, on random sites", "note": "A whole layer of the conductor is 2.4 Å thick.", "r²SCAN": 0.852, "PBEsol": 0.821, "LAK": 0.864}, {"member": "half of a further layer, as a strip between two straight steps", "note": "A whole layer of the conductor is 2.4 Å thick. Its steps are about 15.3 Å apart.", "r²SCAN": 0.67, "PBEsol": 0.645, "LAK": 0.68}], "agreement": {"margin": 0.02, "all methods": {"on_each_member's_sign": {"agree": 3, "disagree": 0}, "on_each_pair's_order": {"agree": 3, "disagree": 0}}, "PBEsol against r²SCAN": {"on_each_member's_sign": {"agree": 3, "disagree": 0}, "on_each_pair's_order": {"agree": 3, "disagree": 0}, "mean_difference": -0.0247, "mean_absolute_difference_as_percent_of_the_mean_size": 3.4, "mean_absolute_difference_in_changes_between_members_as_percent_of_their_mean_size": 6.2}, "LAK against r²SCAN": {"on_each_member's_sign": {"agree": 3, "disagree": 0}, "on_each_pair's_order": {"agree": 3, "disagree": 0}, "mean_difference": 0.008, "mean_absolute_difference_as_percent_of_the_mean_size": 1.1, "mean_absolute_difference_in_changes_between_members_as_percent_of_their_mean_size": 4.7}}}]}